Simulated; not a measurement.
{"formula": "Gd3Ga5O12", "space_group": "Ia-3d", "property": "lattice thermal conductivity", "of": {"temperature_K": 600}, "method": {"name": "the phonons' Boltzmann equation with three-phonon, four-phonon and isotope scattering but none by spins, and wave-like tunnelling between branches, on forces from r²SCAN", "program": "The DFT code, phono3py 4.13 and FourPhonon 1.3, with our own scripts for the force constants and the isotopes' scattering", "known_error": "In our test of r²SCAN near 300 K on 7 crystals with such strongly damped phonons, it was typically a factor of 1.4 from the measured value, and mostly too low. None of those was a metal or a magnet, or held hydrogen. Our tests used an earlier version of our scripts."}, "notes": ["The conductivity is a mean over directions, for the perfect lattice as it is at 0 K, whether or not that survives to this temperature.", "The force constants were fitted to the forces in 18 randomly displaced supercells, with Born charges found by perturbation theory with PBEsol, on the crystal as relaxed in that.", "The strongest bonds set the cubic forces' share, which says little of a loosely held atom.", "The carriers' medians are weighted by the heat that each mode carries, and that of the free path needn't be the product of the other two. These medians follow whichever modes still carry the heat, so more scattering can raise them.", "Branches are counted from the lowest at each wavevector.", "The phonons' mesh has 125 wavevectors, and a listed mode's share of the heat is that of all its equivalent wavevectors together. The modes nearest Γ also stand for the longer waves that the mesh misses, so their shares, and those of the lowest frequencies, depend on the mesh.", "Tunnelling between branches is in the conductivity, and is left out of the shares of the heat and of the medians.", "The grains' walls are taken to scatter every phonon.", "An element's sites are numbered in the order in which the structure lists them.", "The heat capacity and the diffusivity too are the vibrations' alone.", "Wavevectors q are in the reciprocal axes of the conventional cell.", "The remaining notes are on the crystal's structure and ground state.", "The gap in r²SCAN is typically 20 to 30% too narrow, by our tests.", "r²SCAN can choose the wrong magnetic order, or give one to a crystal that really has none."], "caution": "Some of these results are doubtful; see the notes after them.", "values": {"conductivity_W_per_m_K": null, "isotopically_pure_conductivity_W_per_m_K": null, "conductivity_in_100_nm_grains_W_per_m_K": 2.4, "frequency_below_which_heat_is_carried_in_100_nm_grains_cm-1": {"50%": 49, "90%": 151}, "percent_of_heat_by_the_lowest_three_branches_in_100_nm_grains": 72, "lattice_thermal_diffusivity_mm2_per_s": null, "isochoric_heat_capacity_MJ_per_m3_K": 3.25, "heat_carriers": null, "frequency_below_which_heat_is_carried_cm-1": {"50%": 45, "90%": 90}, "percent_of_heat_by_frequency_cm-1": {"0 to 40": 37, "40 to 60": 41, "60 to 80": 10, "80 to 100": 2, "100 to 120": 1, "120 to 140": 2, "140 to 160": 1, "160 to 180": 1, "over 180": 4}, "percent_of_heat_by_branch": {"1": 24, "2": 38, "3": 23, "4": 4, "5": 1, "6": 0, "7 to 240": 11}, "modes_that_carry_the_most_heat": [{"branch": 2, "at": "q = (1/5, 1/5, 0)", "equivalent_wavevectors": 12, "frequency_cm-1": 27, "speed_km_per_s": 3.4, "lifetime_ps": 64, "percent_of_heat": 20.1}, {"branch": 3, "at": "q = (1/5, 1/5, 0)", "equivalent_wavevectors": 12, "frequency_cm-1": 48, "speed_km_per_s": 6.1, "lifetime_ps": 19, "percent_of_heat": 19.0}, {"branch": 1, "at": "q = (1/5, 1/5, 0)", "equivalent_wavevectors": 12, "frequency_cm-1": 26, "speed_km_per_s": 3.3, "lifetime_ps": 31, "percent_of_heat": 9.4}, {"branch": 2, "at": "q = (2/5, 1/5, 1/5)", "equivalent_wavevectors": 24, "frequency_cm-1": 45, "speed_km_per_s": 3.1, "lifetime_ps": 17, "percent_of_heat": 6.8}, {"branch": 1, "at": "q = (2/5, 1/5, 1/5)", "equivalent_wavevectors": 24, "frequency_cm-1": 44, "speed_km_per_s": 3.2, "lifetime_ps": 13, "percent_of_heat": 5.4}, {"branch": 1, "at": "q = (2/5, 0, 0)", "equivalent_wavevectors": 6, "frequency_cm-1": 37, "speed_km_per_s": 3.2, "lifetime_ps": 32, "percent_of_heat": 3.7}, {"branch": 2, "at": "q = (2/5, 0, 0)", "equivalent_wavevectors": 6, "frequency_cm-1": 37, "speed_km_per_s": 3.2, "lifetime_ps": 32, "percent_of_heat": 3.7}, {"branch": 2, "at": "q = (3/5, 1/5, 0)", "equivalent_wavevectors": 24, "frequency_cm-1": 56, "speed_km_per_s": 2.8, "lifetime_ps": 12, "percent_of_heat": 3.4}], "heat_capacity_weighted_anharmonic_linewidth_percent_of_frequency": 4.1, "cubic_forces_at_classical_thermal_displacements_percent_of_harmonic": 21, "four_phonon_percent_of_heat_carrying_phonons_scattering": null, "tunnelling_percent_of_conductivity": null}, "structure": {"cell": {"a": 12.376}, "sites": [["Gd", "24c", 0.125, 0, 0.25], ["Ga", "16a", 0, 0, 0], ["Ga", "24d", 0.375, 0, 0.25], ["O", "96h", 0.0286, 0.0539, 0.6493]], "relaxed_in": "r²SCAN", "starting_structure": "a measured one from the Crystallography Open Database"}, "measured": ["The measured thermal conductivity of the lattice is 8.2 W/(m K), on an undoped crystal (quoted by Ma et al., Materials, 2026).", "Defects scatter too, so a real sample's value tends to lie below a perfect crystal's."], "ground_state": {"method": "r²SCAN", "program": "dft", "energy_above_hull_meV_per_atom": 0, "magnetic_order": "antiferromagnetic", "kind_of_order_is_decided_in_this_method": false}, "notes_on_the_results": {"notes": ["The isotopes' scattering is by Tamura's formula, with each atom's density of modes from our own sum over 4,166 wavevectors, in place of phono3py's widths.", "The forces are those of the antiferromagnetic state that was calculated, at 0 K. Its spins then have less symmetry than the crystal, so the fit averages the force constants over their domains, and misses the harmonic forces by 0.8%. Heat that the spins carry is left out, and so is their scattering of phonons. That scattering would lower the lattice's part, above all where the spins are disordered. In our test at 300 K, MnF₂, MnO and MnTe, and NiO and Fe₂O₃ with a U, came out at 0.7 to 1.4 times their measured conductivities, but Cr₂O₃ at 3.4 times.", "The bulk crystal's conductivity isn't settled, since in the relaxation-time approximation it changes by 13% between a coarser mesh of phonons and this one. That goes for the figures that rest on it too, and the value in grains and the shares of the heat are only rough.", "The conductivity would be 4% higher without four-phonon scattering, and unchanged in the relaxation-time approximation.", "Our own correction for the longest sound waves, which phono3py's mesh samples poorly, gives 18% of the conductivity.", "Tunnelling isn't calculated again for the mean values without four-phonon scattering, with one isotope of each element and in grains, but is held at 0.91 W/(m K).", "By the fitted force constants, the lowest optical mode at Γ is 84 cm⁻¹, with 82% of its kinetic energy on Gd and 12% on Ga (11% on Ga1); and the lowest mode of the waves that double the cell, at N, is 62 cm⁻¹, moving the atoms mostly across the wavevector, with 55% of its kinetic energy on Gd, 29% on Ga (17% on Ga2 and 12% on Ga1) and 16% on O.", "At 600 K its phonons are strongly damped. Heat then also shifts their frequencies, which is left out, and can change the value by a third or more.", "A separate calculation of its harmonic spectrum, by frozen waves, found no imaginary mode at its own wavevectors.", "The remaining notes are on the crystal's structure and ground state.", "The magnetic order is undecided, since the lowest states are too close to rank with confidence.", "The gap depends on the order: in r²SCAN and on the same k-points, another state, with a net moment of 7.0 μB per formula unit, has a gap that is 0.07 eV narrower."]}, "run_times": {"this_property": ["Drawing of randomly displaced supercells: 4 s on 4 vCPUs (AMD EPYC).", "r²SCAN single point, 22 runs (spin-polarised): from 1.7 min (240 atoms, 2 k-points) to 6.7 min (400 atoms, 2 k-points) on 16 vCPUs (AMD EPYC), summing to 78 min.", "PBEsol single point, 2 runs (80 atoms, spin-polarised): 55 s (3×3×3 k-mesh) and 2.0 min (4×4×4 k-mesh) on 16 vCPUs (AMD EPYC).", "PBEsol relaxation (80 atoms, 3×3×3 k-mesh, spin-polarised, 5 steps): 68 s on 16 vCPUs (AMD EPYC).", "PBEsol single point with band energies, 2 runs (80 atoms, 4×4×4 k-mesh, spin-polarised): 2.6 min (bands at 23 k-points) and 2.7 min (bands at 14 k-points) on 16 vCPUs (AMD EPYC).", "PBEsol DFPT permittivity and Born charges with their ground state (80 atoms, 3×3×3 k-mesh, 4×4×4 k-mesh for the field's response in a reduced basis, spin-polarised): 51 min on 32 vCPUs (Intel Xeon).", "phono3py and FourPhonon, phonon Boltzmann transport with three-phonon scattering and randomly sampled four-phonon processes, after a fit of force constants to given forces (80 atoms, 125 three-phonon q-points): 12 min on 60 vCPUs (AMD EPYC).", "Together these used 63 vCPU-hours."]}}